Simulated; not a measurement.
{"formula": "GdTl3", "space_group": "Pm-3m", "property": "orbital make-up of the electronic states", "method": {"name": "r²SCAN, with Löwdin's projections of the states", "program": "our DFT code", "known_error": "In our tests on 61 crystals, our DFT code and VASP agreed within 0.05 eV on a centre and 1 point on a share nine times in ten, but another choice of orbitals often changes a share by 10 to 60% of itself, and typically moves a centre by 0.1 eV, or by 0.3 for an early metal's d and 0.7 for a metal's p."}, "notes": ["Our DFT code projects the states on free atoms' orbitals, made orthogonal by Löwdin's method, and our own script averages over energy, so counts and shares are approximate.", "A shell's centre is the mean energy of the middle 80% of its filled states, over all its element's atoms, and its marks are the means around their 10% and 90% points. Its count includes its share of the bonds, so a formally empty shell has one too.", "r²SCAN puts Gd's filled 4f states about 3 eV too high, and its empty ones too low.", "Energies are from the Fermi level, and states are counted down to −12 eV, or −17 for Gd 5d, Tl 6s and Tl 6p. A shell may have gaps between its marks, so its centre is a mean and needn't be a level. Weight in a distant band can pull a mark far out, and the centre too.", "Densities of states are of both spins, and are converged to about 5%, except beside narrow peaks and in dips. Those at the Fermi level are averaged over about 0.1 eV, so beside a steep edge they take in its tail.", "The rest of the states lies in shells that aren't named, such as most elements' outer s, or in no orbital, as between the atoms. Most metals' empty p shells aren't projected on, so their neighbours' counts and shares take in part of that weight.", "The d shell of Gd is wide enough to take in part of the neighbours' states, so its weight in the filled states and at the Fermi level can be too high.", "These states are calculated without spin–orbit coupling, which would split Gd 4f and Tl 6p.", "The remaining notes are on the crystal's structure and ground state.", "r²SCAN can choose the wrong magnetic order in a metal."], "structure": {"cell": {"a": 4.749}, "sites": [["Gd", "1a", 0, 0, 0], ["Tl", "3c", 0, 0.5, 0.5]], "relaxed_in": "r²SCAN", "starting_structure": "a measured one from the Crystallography Open Database"}, "values": {"filled_shells": {"Gd 5d": {"electrons_per_atom": 2.2, "centre_eV": -2.16, "lower_mark_eV": -7.5, "upper_mark_eV": -0.3}, "Gd 4f": {"electrons_per_atom": 7.0, "centre_eV": -5.93, "lower_mark_eV": -6.0, "upper_mark_eV": -5.9}, "Tl 6s": {"electrons_per_atom": 1.4, "centre_eV": -6.29, "lower_mark_eV": -9.0, "upper_mark_eV": -3.0}, "Tl 6p": {"electrons_per_atom": 1.8, "centre_eV": -2.8, "lower_mark_eV": -8.0, "upper_mark_eV": -0.5}}, "states_at_the_fermi_level_per_eV_per_atom": 0.52, "mean_states_per_eV_per_atom_in_ranges_from_the_fermi_level": {"−1.5 to 0 eV": 0.63, "−0.3 to 0 eV": 0.57, "0 to 0.3 eV": 0.4, "0 to 1.5 eV": 1.51}, "shares_at_the_fermi_level_percent": {"Tl 6p": 47, "Gd 5d": 35, "Tl 6s": 10, "Gd 4f": 4, "the rest": 3}, "states_at_the_fermi_level_per_eV_per_atom_of_its_element": {"Gd 5d": 0.73, "Gd 4f": 0.076, "Tl 6s": 0.071, "Tl 6p": 0.33}}, "ground_state": {"method": "r²SCAN", "program": "our DFT code", "energy_above_hull_meV_per_atom": 0, "magnetic_order": "antiferromagnetic"}, "notes_on_the_results": {"notes": ["Within 1.5 eV of the Fermi level the density of states, per eV and atom and averaged over about 0.1 eV, is highest (6.01) at +1.20 eV. It stays above half of that from +1.07 to +1.33 eV. Within 1.5 eV of the Fermi level it is lowest (0.37) at +0.20 eV."]}, "run_times": {"this_property": ["Our DFT code, r²SCAN single point with density of states (8 atoms, 288 k-points, 1,400-point k-mesh for the density of states, spin-polarised): 26 s on 16 vCPUs (AMD EPYC)."]}}